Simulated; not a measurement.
{"formula": "Ta13Nb3", "space_group": "Amm2", "property": "relaxed structure and formation energy", "method": {"name": "r²SCAN", "program": "dft", "known_error": "On alloys and other crystals with few anions or none in our tests, it missed measured formation enthalpies by 0.05 eV per atom and volumes by 1.5% on average. Its competing phases and elements may have used any of our builds. Put on one zero, their energies agreed within 0.13 meV per atom in nine of ten, but about one magnetic run in fifty ended in another state."}, "notes": ["A learned potential took the relaxation's first steps, and DFT finished it. No distortion of lower symmetry was looked for, except any that an order of spins or orbitals brings, so the crystal may be unstable against one.", "The values with spin–orbit coupling rest on a further run, with no atom moved. All the others leave it out.", "The hull is built from a list of measured and predicted phases of these elements, in the same method. Most of those were relaxed by a learned potential and then loosely by DFT, which in a few left the potential's cell as it was.", "In our tests the cohesive energies of 22 transition metals missed by 0.4 eV per atom on average, and a compound carries its elements' errors in proportion.", "The states at the Fermi level are averaged over about 0.1 eV.", "A label such as Ta1 counts that element's sites, in the structure's order.", "The formation energy is relative to bcc Ta and bcc Nb.", "Our list of phases has no other structure of this formula, so none was compared."], "structure": {"cell": {"a": 6.585, "b": 9.359, "c": 9.361}, "sites": [["Ta", "2a", 0, 0, 0], ["Ta", "2a", 0, 0, 0.4986], ["Ta", "2b", 0.5, 0, 0.0001], ["Ta", "4c", 0.2503, 0, 0.7489], ["Ta", "4d", 0, 0.2493, 0.2494], ["Ta", "4e", 0.5, 0.2493, 0.2493], ["Ta", "8f", 0.2504, 0.2497, 0.4993], ["Nb", "2b", 0.5, 0, 0.4984], ["Nb", "4c", 0.2504, 0, 0.2498]], "relaxed_in": "r²SCAN", "before_relaxation": {"source": "a calculated one from the Alexandria database", "space_group": "Amm2", "cell": {"a": 6.614, "b": 9.393, "c": 9.396}, "sites": [["Ta", "2a", 0, 0, 0], ["Ta", "2a", 0, 0, 0.4991], ["Ta", "2b", 0.5, 0, 0], ["Ta", "4c", 0.2502, 0, 0.7493], ["Ta", "4d", 0, 0.2495, 0.2496], ["Ta", "4e", 0.5, 0.2495, 0.2496], ["Ta", "8f", 0.2502, 0.2498, 0.4995], ["Nb", "2b", 0.5, 0, 0.499], ["Nb", "4c", 0.2503, 0, 0.2498]]}}, "values": {"formation_energy_eV_per_atom": 0.002, "energy_above_hull_meV_per_atom": 10, "cohesive_energy_eV_per_atom": 7.67, "band_gap_eV": 0.0, "states_at_fermi_level_per_eV_per_atom": 1.28, "unenhanced_sommerfeld_coefficient_mJ_per_K2_per_mol_of_atoms": 3.02, "density_g_per_cm3": 15.15, "volume_Å3_per_atom": 18.03, "magnetic_order": "none", "formation_energy_with_spin_orbit_eV_per_atom": -0.001, "band_gap_with_spin_orbit_eV": 0.0, "states_at_fermi_level_with_spin_orbit_per_eV_per_atom": 1.29, "dimensions_of_bonding": 3, "is_polar": true, "nearest_neighbours_Å": {"Nb–Nb": 2.85, "Ta–Nb": 2.85}, "neighbours": {"Ta1, Ta3 and Ta5": "2 Nb at 2.86 Å and 12 Ta (6 at 2.86 to 2.87 and 6 at 3.29 to 3.32 Å)", "Ta2 and Ta6": "4 Nb (2 at 2.85 and 2 at 3.29 to 3.32 Å) and 10 Ta (6 at 2.86 to 2.87 and 4 at 3.29 to 3.32 Å)", "Ta4": "1 Nb at 2.86 Å and 13 Ta (7 at 2.87 and 6 at 3.29 to 3.31 Å)", "Ta7": "3 Nb (1 at 2.86, 1 at 3.30 and 1 at 3.31 Å) and 11 Ta (7 at 2.86 and 4 at 3.29 to 3.31 Å)", "Nb1": "2 Nb at 2.85 Å and 12 Ta (6 at 2.86 and 6 at 3.29 to 3.32 Å)", "Nb2": "3 Nb (1 at 2.85, 1 at 3.29 and 1 at 3.30 Å) and 11 Ta (7 at 2.85 to 2.86 and 4 at 3.30 to 3.31 Å)"}, "lowest_mixture_of_other_formulas": [{"formula": "Ta", "space_group": "P-42_1m", "share_of_atoms": 0.688, "formation_energy_eV_per_atom": -0.01, "lies_below_the_elements_reference": true, "structure_is_from": "the Materials Project"}, {"formula": "Ta2Nb3", "space_group": "C2/m", "share_of_atoms": 0.312, "formation_energy_eV_per_atom": -0.005, "structure_is_by_analogy": true}], "energy_above_that_mixture_meV_per_atom": 10}, "notes_on_the_results": {"notes": ["The relaxed crystal is itself among the listed phases, one from Alexandria.", "No lower state came from starting with parallel or opposed spins."]}, "run_times": {"relaxation_and_ground_state": ["The learned potential PET-MAD, first guess at the structure, which DFT may not use (16 atoms): 13 s on 4 vCPUs (AMD EPYC).", "r²SCAN single point, 2 runs (16 atoms): 24 s (108 k-points, light settings) and 32 s (32 k-points, spin-polarised) on 4 vCPUs (AMD EPYC).", "r²SCAN single point, 22 runs (16 atoms): from 11 s to 30 s (both of those: 108 k-points, spin-polarised, light settings) on 16 vCPUs (AMD EPYC), summing to 5.9 min.", "r²SCAN relaxation, 2 runs (16 atoms, 5 steps): 18 s (128 k-points) and 33 s (320 k-points) on 16 vCPUs (AMD EPYC).", "r²SCAN single point with band energies (16 atoms, 144 k-points, bands at 140 k-points): 30 s on 16 vCPUs (AMD EPYC).", "r²SCAN single point with density of states (16 atoms, 54 k-points, 432-point k-mesh for the density of states): 16 s on 16 vCPUs (AMD EPYC).", "r²SCAN+SOC single point with density of states (16 atoms, 54 k-points, 432-point k-mesh for the density of states): 44 s on 16 vCPUs (AMD EPYC).", "Together these used 2.3 vCPU-hours."]}}